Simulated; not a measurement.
{"formula": "Fr2RbAmCl6", "space_group": "Fm-3m", "property": "Bader charges", "method": {"name": "r²SCAN+rVV10, with Bader's analysis of the density", "program": "our DFT code", "known_error": "In our tests on over 100 crystals, our DFT code's and VASP's mean charges of an element differed by 0.01 e in the median, and by about 0.3 e at most, in perchlorates, where our DFT code's match a calculation with all the electrons."}, "notes": ["A Bader charge is not an oxidation state: in a salt it's usually smaller, and in an alloy it also counts how the atoms share the space.", "Our own script averages the atoms' charges, and gives any maximum of the density on a bond between two like atoms of a non-metal or metalloid to those atoms.", "The values leave out spin–orbit coupling.", "The remaining notes are on the crystal's structure and ground state.", "Nearly all the compounds of Am and Fr from which the hull is built are copies of like elements' compounds, so a missing competing phase is likelier than usual.", "A partly filled 5f shell has several states in r²SCAN, and a calculation can end in one that is up to 0.1 eV per atom above the lowest, with another gap and another ranking of the magnetic orders. In our tests against measurement, r²SCAN bound trivalent americium too weakly, by about 0.8 eV for each Am atom, and tetravalent by 0.4. So it can make americium divalent where it really isn't.", "The ground state's moments on americium are the spins alone, without the orbital moments that spin–orbit coupling brings. In trivalent americium, the usual kind, the orbital moment cancels the spin, so americium may really have no moment.", "r²SCAN puts the filled 5f levels of americium too high and the empty ones too low, so the real gap may be much wider than r²SCAN's, as it was by 1.5 to 2 eV in our tests of three dioxides.", "With spin–orbit coupling a gap in r²SCAN+rVV10 is usually too narrow, so it needn't be nearer the real one than the gap without.", "r²SCAN+rVV10 can choose the wrong magnetic order, or give one to a crystal that really has none."], "caution": "The crystal's structure or ground state is in some doubt; see the notes after the results.", "values": {"mean_charges_e": {"Fr": 0.91, "Rb": 0.84, "Am": 2.0, "Cl": -0.78}, "mean_basin_volumes_Å3": {"Fr": 49.5, "Rb": 25.2, "Am": 19.2, "Cl": 38.0}}, "structure": {"cell": {"a": 11.469}, "sites": [["Fr", "8c", 0.25, 0.25, 0.25], ["Rb", "4a", 0, 0, 0], ["Am", "4b", 0.5, 0.5, 0.5], ["Cl", "24e", 0.2658, 0, 0]], "relaxed_in": "r²SCAN+rVV10", "starting_structure": "a guess, made by putting other elements into another crystal's structure, with its cell estimated from like compounds, by learned potentials and a fit to DFT's volumes"}, "ground_state": {"method": "r²SCAN+rVV10", "program": "our DFT code", "energy_above_hull_meV_per_atom": 40, "magnetic_order": "ferromagnetic", "kind_of_order_is_decided_in_this_method": false}, "notes_on_the_results": {"notes": ["The remaining notes are on the crystal's structure and ground state.", "The magnetic order is undecided, since the lowest states are too close to rank with confidence. The spins lie 8.0 Å or more apart and hardly couple, so they would be paramagnetic at all but the lowest temperatures.", "A distortion to a lower symmetry strains the crystal by up to 1.5%, which is averaged out in the structure that is given."]}, "run_times": {"this_property": ["Our DFT code, r²SCAN+rVV10 single point with Bader charges (10 atoms, 5×5×5 k-mesh, spin-polarised): 29 s on 16 vCPUs (Intel Xeon)."]}}